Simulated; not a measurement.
{"formula": "Pd2AgCd3", "space_group": "P4/mmm", "property": "Bader charges", "method": {"name": "r²SCAN, with Bader's analysis of the density", "program": "our DFT code", "known_error": "In our tests on over 100 crystals, our DFT code's and VASP's mean charges of an element differed by 0.01 e in the median, and by about 0.3 e at most, in perchlorates, where our DFT code's match a calculation with all the electrons."}, "notes": ["Sites are numbered by element in the order of the structure's list, and are given only where an element's atoms differ by 0.05 e or more.", "A Bader charge is not an oxidation state: in a salt it's usually smaller, and in an alloy it also counts how the atoms share the space.", "Our own script averages the atoms' charges, and gives any maximum of the density on a bond between two like atoms of a non-metal or metalloid to those atoms.", "Electrons between the atoms, as in an electride, count as an atom's unless the density has a maximum there."], "values": {"mean_charges_e": {"Pd": -0.42, "Ag": -0.21, "Cd": 0.35}, "charges_of_unlike_sites_e": {"Cd1": 0.41, "Cd2": 0.32}, "mean_basin_volumes_Å3": {"Pd": 18.0, "Ag": 19.2, "Cd": 16.7}}, "structure": {"cell": {"a": 3.055, "c": 11.281}, "sites": [["Pd", "2g", 0, 0, 0.3392], ["Ag", "1a", 0, 0, 0], ["Cd", "1d", 0.5, 0.5, 0.5], ["Cd", "2h", 0.5, 0.5, 0.1788]], "relaxed_in": "r²SCAN", "starting_structure": "a calculated one from the Alexandria database"}, "ground_state": {"method": "r²SCAN", "program": "our DFT code", "energy_above_hull_meV_per_atom": 4, "magnetic_order": "none"}, "run_times": {"this_property": ["Our DFT code, r²SCAN single point with Bader charges (6 atoms, 768 k-points): 21 s on 4 vCPUs (Intel Xeon)."]}}